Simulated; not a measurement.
{"formula": "CaAlTaO5", "space_group": "P2_1/c", "property": "electric field gradients and quadrupole couplings", "method": {"name": "r²SCAN", "program": "dft", "known_error": "In our tests on 74 crystals, 83 quadrupole couplings of various elements lay typically 10% from the measured ones, and within 25% four times in five, though small ones can be far off."}, "notes": ["The gradients are for atoms at rest. Vzz is the tensor's principal value of largest size. A coupling is the size of eQVzz/h, for the isotope's tabulated quadrupole moment Q (Stone, IAEA, INDC(NDS)-0833, 2021). A site's number counts its element's sites in the structure's order.", "Spin–orbit coupling is left out, which can move the gradients at and beside Ta. In our tests it moved some heavy elements' by next to nothing, and Bi's in Bi₂Se₃ by over half.", "The remaining notes are on the crystal's structure and ground state.", "In a wide-gap oxide of Ti, V, Nb, Ta, Mo or W, the gap in r²SCAN is typically 0 to 15% below the measured edge of absorption, by our tests."], "values": {"sites": {"Ca": {"Vzz_1e21_V_per_m2": 5.74, "asymmetry": 0.34, "isotope": "43Ca", "quadrupole_coupling_size_MHz": 5.67, "highest_NQR_line_MHz": 1.2}, "Al": {"Vzz_1e21_V_per_m2": 0.88, "asymmetry": 0.79, "Vzz_axis": "at 48° to its shortest bond (to O)", "isotope": "27Al", "quadrupole_coupling_size_MHz": 3.11, "highest_NQR_line_MHz": 0.852}, "Ta1": {"Vzz_1e21_V_per_m2": 12.6, "asymmetry": 0.14, "isotope": "181Ta", "quadrupole_coupling_size_MHz": 964, "highest_NQR_line_MHz": 206}, "Ta2": {"Vzz_1e21_V_per_m2": 12.4, "asymmetry": 0.14, "isotope": "181Ta", "quadrupole_coupling_size_MHz": 950, "highest_NQR_line_MHz": 203}, "O1": {"Vzz_1e21_V_per_m2": 1.9, "asymmetry": 0.28, "isotope": "17O", "quadrupole_coupling_size_MHz": 1.18, "highest_NQR_line_MHz": 0.347}, "O2": {"Vzz_1e21_V_per_m2": 1.74, "asymmetry": 0.51, "isotope": "17O", "quadrupole_coupling_size_MHz": 1.08, "highest_NQR_line_MHz": 0.308}, "O3": {"Vzz_1e21_V_per_m2": -1.95, "asymmetry": 0.51, "isotope": "17O", "quadrupole_coupling_size_MHz": 1.21, "highest_NQR_line_MHz": 0.346}, "O4": {"Vzz_1e21_V_per_m2": 1.72, "asymmetry": 0.48, "isotope": "17O", "quadrupole_coupling_size_MHz": 1.06, "highest_NQR_line_MHz": 0.306}, "O5": {"Vzz_1e21_V_per_m2": 1.91, "asymmetry": 0.28, "isotope": "17O", "quadrupole_coupling_size_MHz": 1.18, "highest_NQR_line_MHz": 0.35}}}, "structure": {"cell": {"a": 6.72, "b": 8.938, "c": 7.65, "beta": 118.71}, "sites": [["Ca", "4e", 0.2484, 0.1675, 0.7486], ["Al", "4e", 0.2503, 0.6835, 0.25], ["Ta", "2a", 0, 0, 0], ["Ta", "2d", 0.5, 0, 0.5], ["O", "4e", 0.0092, 0.7039, 0.6127], ["O", "4e", 0.2209, 0.558, 0.4121], ["O", "4e", 0.2503, 0.0744, 0.2498], ["O", "4e", 0.2781, 0.5582, 0.0867], ["O", "4e", 0.4911, 0.7038, 0.8871]], "relaxed_in": "r²SCAN", "starting_structure": "a calculated one from the Materials Project"}, "ground_state": {"method": "r²SCAN", "program": "dft", "energy_above_hull_meV_per_atom": 7, "magnetic_order": "none"}, "notes_on_the_results": {"notes": ["By Löwdin's projections, Al's p orbital along the axis of Vzz holds 0.40 electrons, and the two across it 0.43 each on average. These counts move charge from anions to cations, so they compare only between sites with like neighbours, and to about 0.03 electron. In our tests an imbalance of under 0.2 electron followed the gradient poorly.", "The remaining notes are on the crystal's structure and ground state.", "The crystal's structure is within 0.1 Å of space group C2/c."]}, "run_times": {"this_property": ["r²SCAN single point with electric field gradients (32 atoms, 120 k-points): 15 s on 16 vCPUs (AMD EPYC).", "r²SCAN single point (32 atoms, 120 k-points): 20 s on 16 vCPUs (AMD EPYC).", "Together these used 9.3 vCPU-minutes."]}}